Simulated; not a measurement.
{"formula": "TiPd4Cu", "space_group": "C2/m", "property": "electric field gradients and quadrupole couplings", "method": {"name": "r²SCAN", "program": "our DFT code", "known_error": "In our tests on 74 crystals, 83 quadrupole couplings of various elements lay typically 10% from the measured ones, and within 25% four times in five, though small ones can be far off."}, "notes": ["The gradients are for atoms at rest. Vzz is the tensor's principal value of largest size. A coupling is the size of eQVzz/h, for the isotope's tabulated quadrupole moment Q (Stone, IAEA, INDC(NDS)-0833, 2021). A site's number counts its element's sites in the structure's order."], "caution": "Some of these results are doubtful; see the notes after them.", "values": {"sites": {"Ti": {"Vzz_1e21_V_per_m2": -1.52, "asymmetry": 0.47, "isotope": "49Ti", "quadrupole_coupling_size_MHz": 9.08, "highest_NQR_line_MHz": 1.9}, "Pd1": {"Vzz_1e21_V_per_m2": -5.15, "asymmetry": 0.31, "isotope": "105Pd", "quadrupole_coupling_size_MHz": 82.1, "highest_NQR_line_MHz": 24.2}, "Pd2": {"Vzz_1e21_V_per_m2": -7.61, "asymmetry": 0.25, "isotope": "105Pd", "quadrupole_coupling_size_MHz": 122, "highest_NQR_line_MHz": 36.0}, "Cu": {"Vzz_1e21_V_per_m2": 3.98, "asymmetry": 0.39, "Vzz_axis": "along c (towards a neighbouring Ti)", "isotope": "63Cu", "quadrupole_coupling_size_MHz": 21.2, "highest_NQR_line_MHz": 10.8}}}, "structure": {"cell": {"a": 9.186, "b": 3.555, "c": 5.584, "beta": 108.55}, "sites": [["Ti", "2a", 0, 0, 0], ["Pd", "4i", 0.3421, 0, 0.174], ["Pd", "4i", 0.3439, 0, 0.6723], ["Cu", "2c", 0, 0, 0.5]], "relaxed_in": "r²SCAN", "starting_structure": "a calculated one from the Alexandria database"}, "ground_state": {"method": "r²SCAN", "program": "our DFT code", "energy_above_hull_meV_per_atom": 42, "magnetic_order": "none"}, "notes_on_the_results": {"notes": ["By Löwdin's projections, Cu's d orbitals hold 9.74 electrons, and dxy + dx²−y² − (dxz + dyz)/2 − dz² is +0.05, with z along the axis of Vzz. These counts move charge from anions to cations, so they compare only between sites with like neighbours, and to about 0.03 electron. A positive imbalance makes Vzz more positive, but uneven p orbitals, which aren't counted, often outweigh it.", "The gradient at Pd1 and Pd2 is what is left of large parts that cancel. In our repeats of gradients over 0.3 × 10²¹ V/m² that passed our other checks, our DFT code's and VASP's sizes differed by over a quarter at 3 of 36 sites of Pd and 12 of 55 of Pt.", "At Ti, Pd1 and Pd2, a coarser mesh of k-points may change the gradient by up to a quarter, or by 0.04 × 10²¹ V/m² where it is small."]}, "run_times": {"this_property": ["Our DFT code, r²SCAN single point with electric field gradients, 2 runs (6 atoms): 14 s (2,160 k-points) and 33 s (4,500 k-points) on 16 vCPUs.", "Our DFT code, r²SCAN single point (6 atoms, 972 k-points): 27 s on 4 vCPUs (AMD EPYC).", "Together these used 14 vCPU-minutes."]}}